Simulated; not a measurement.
{"material": "amorphous SiO₂/largely crystalline HfO₂ with an oxide layer of Ga, at 10.9×10¹⁴ cations/cm²", "family": "thinner and thicker dipole layers between amorphous silica and largely crystalline hafnia", "design": {"dopant": "Ga", "codopant": null, "share": 50, "cations": 12}, "added_cations_1e14_per_cm2": {"Ga": 10.88}, "method": "Learned potentials made this structure. NEP89 quenched the two films, and PET-MAD relaxed them, and then, with every mass set to 25 u, melted the middle of the stack at 5000 K, held it at 3200 K for 4.5 ps, cooled it to 1400 K in 9 ps and then to 100 K, and relaxed it. r²SCAN at 500 eV (PAW, Γ point, dipole correction) then relaxed it for up to 12 steps, towards 0.12 eV/Å. Atoms tagged 0 stayed where the potentials put them, and those tagged 2 moved as one body. The undoped stacks' and crystalline oxides' values were calculated beforehand in the DFT code, with the same PAW files. A threshold shift is the vacuum step of a blank, which is the same stack with a layer of HfO₂, less this stack's. The blank's layer has as many cations as this one. What HSE06 adds to the blank is taken from a blank with eight. No cell was tested for whether bonds still join the silica to the hafnia.", "check_against_measurements": "At this dose the method failed its check. With La, Al and Y, mean shifts from the blank were 0.37 V off, where predicting no shift gives 0.29, though the three came out in the measured order. From the stack with no layer, which wasn't the check's zero, they were 0.20 V off. The measured values were interpolated or scaled from other doses, and the other elements and quantities are unchecked at this one. No measured shift was compared for Ga.", "limits": "There is no silicon channel, gate metal or fixed charge, and the layer was put at the interface by hand. The potentials have no explicit long-range electrostatics. PET-MAD's energies favour large dipoles more than r²SCAN's do, so it probably exaggerates differences between layers. The slab's free faces can set its gap. The melt's height is fixed by an assumed volume for each oxide, which the added thickness mostly repeats.", "note": "This is one small glass. Its step scatters from glass to glass by 0.6 to 1.2 V, depending on the layer, so only the mean of many is a prediction. A state's shares are as the DFT code divides it among the atoms, and another division would give other shares.", "zero_of_the_shifts": "The blank only adds HfO₂ to HfO₂, which should shift nothing, yet its vacuum step lies 0.41 ± 0.05 V from that of the stack with no layer, for an unknown cause. So the zero of these shifts is unsure by about that much, and those from the blank were mostly more negative than the measured ones.", "threshold_shift_of_all_cells_V": {"mean": 0.132, "standard_error": 0.076, "cells": 128, "mean_from_the_stack_with_no_layer": 0.542}, "r2SCAN": {"vacuum_step_hafnia_less_silica_eV": -1.584, "slab_gap_eV": 3.414, "highest_filled_state_shares": {"Si": 0.0, "O": 0.95, "Hf": 0.05, "Ga": 0.0}, "lowest_empty_state_shares": {"Si": 0.02, "O": 0.57, "Hf": 0.09, "Ga": 0.32}, "threshold_shift_V": 0.155, "largest_force_left_eV_per_angstrom": 0.085, "dopants": {"Ga": {"effective_coordination_number": 4.24, "oxygen_bond_angstrom": 1.888, "share_of_its_oxygens_on_Si": 0.29, "share_of_its_oxygens_on_Hf": 0.68}}, "Si_O_Si_bridges": 41, "oxygens_on_one_Si": 14, "O_O_bonds": 0}, "structure_from_the_learned_potentials": {"cell_angstrom": [10.5, 10.5, 30.0], "elements": "Si Si O O O Si O Si Si O O Si O O Si O O O O O O Si O O Si Si Si Si O O O Si O O O O Si O Si O O O O O Si O O O Si O O Si O Si O O Si O O O Si O Si O O O O O Si O Si O O O O Hf O Hf O Hf O O Hf O Hf Hf O O Hf O O O Hf O Hf O Hf O O O Hf O Hf O Hf Hf O Hf O O O O O O O O O O O O Hf O O O O Hf Hf O O Hf O O O Hf Hf Hf O Hf O O Hf O O O O O Ga Ga O O O Ga O O O O Ga O Ga O Ga O Ga Ga O Ga Ga O O O Ga Ga O O", "tags": "011011000100011110110110101111011001110111111100100100111010000011000100212111112222122221121212211111221112212111212121221212121222212221112211111111111111111111111111111111", "positions_angstrom": [[5.265, 9.789, 6.394], [7.677, 5.702, 9.475], [1.817, 6.524, 13.91], [4.364, 3.748, 6.799], [8.894, 5.384, 10.57], [0.596, 7.577, 13.701], [2.082, 4.79, 7.45], [4.171, 7.804, 8.407], [0.012, 1.104, 7.121], [3.165, 9.359, 12.092], [4.382, 6.175, 8.127], [0.307, 8.926, 6.129], [2.952, 1.602, 7.604], [9.285, 1.984, 13.801], [9.371, 8.318, 11.552], [1.02, 3.269, 13.866], [7.954, 2.541, 16.647], [5.263, 8.869, 7.772], [10.09, 3.368, 11.61], [7.233, 0.863, 12.012], [6.665, 4.502, 8.92], [3.975, 8.087, 11.464], [1.773, 2.918, 9.338], [0.81, 10.486, 6.233], [2.154, 2.144, 14.027], [8.231, 9.89, 6.366], [2.819, 6.582, 15.161], [6.612, 7.028, 11.931], [10.156, 1.588, 16.934], [2.284, 1.274, 12.672], [0.596, 0.721, 8.619], [6.025, 1.883, 12.157], [8.458, 10.259, 14.784], [3.448, 6.298, 5.758], [4.139, 8.991, 5.468], [8.014, 7.768, 12.299], [3.232, 0.437, 11.662], [6.14, 3.137, 11.117], [2.056, 1.378, 8.937], [3.32, 6.633, 11.592], [9.345, 8.206, 9.952], [9.106, 7.081, 20.661], [6.668, 6.644, 10.35], [1.422, 5.057, 10.923], [10.362, 4.603, 10.555], [3.548, 4.288, 12.574], [1.498, 8.148, 5.338], [10.365, 4.466, 8.926], [10.026, 3.384, 13.236], [6.758, 9.815, 5.708], [2.825, 8.132, 7.549], [5.502, 3.663, 9.735], [8.307, 6.558, 8.219], [2.994, 7.885, 5.941], [4.045, 8.324, 9.887], [2.741, 0.567, 10.131], [3.047, 5.061, 11.252], [8.932, 0.849, 6.758], [9.661, 9.828, 11.995], [9.318, 9.075, 5.44], [3.603, 5.219, 7.019], [0.397, 2.699, 7.01], [4.455, 2.186, 7.406], [5.073, 0.924, 6.568], [4.082, 4.45, 10.085], [0.086, 7.421, 12.18], [5.297, 2.321, 8.804], [10.45, 8.149, 7.548], [1.056, 3.74, 8.119], [5.44, 8.135, 12.13], [9.045, 8.014, 8.377], [8.076, 9.159, 7.799], [2.123, 5.64, 24.602], [2.221, 1.34, 18.049], [9.118, 5.64, 24.598], [5.882, 8.609, 19.433], [1.963, 6.204, 16.513], [3.824, 5.814, 20.537], [5.385, 9.646, 21.052], [3.509, 1.944, 16.578], [9.112, 2.831, 24.658], [2.117, 0.39, 24.608], [0.37, 1.682, 24.236], [0.374, 0.428, 22.652], [9.141, 8.658, 19.242], [9.125, 9.519, 23.138], [9.123, 0.392, 24.61], [0.369, 3.155, 22.85], [3.871, 6.93, 24.234], [3.852, 4.196, 19.284], [5.758, 4.466, 20.933], [5.62, 8.08, 24.661], [9.276, 3.228, 18.114], [5.616, 0.39, 24.594], [2.091, 8.354, 19.253], [7.378, 0.423, 22.652], [2.121, 4.268, 23.131], [9.134, 4.567, 20.943], [1.964, 4.491, 20.929], [6.807, 4.707, 15.25], [5.125, 4.41, 13.806], [7.428, 3.884, 18.841], [9.116, 4.266, 23.132], [7.356, 5.676, 22.652], [0.271, 5.847, 20.574], [3.884, 0.439, 20.563], [5.591, 6.911, 20.504], [5.614, 4.27, 23.135], [2.123, 2.832, 24.659], [9.417, 9.779, 20.953], [2.121, 8.082, 24.66], [0.508, 9.812, 19.05], [2.107, 9.678, 20.936], [9.598, 9.241, 17.152], [7.375, 8.401, 22.849], [9.301, 4.694, 13.748], [5.616, 5.638, 24.613], [5.142, 1.709, 19.947], [3.858, 0.421, 22.647], [5.206, 2.645, 17.373], [5.621, 9.512, 23.131], [5.613, 2.83, 24.659], [0.41, 4.568, 18.76], [3.872, 8.397, 22.841], [5.547, 8.268, 17.392], [3.866, 1.681, 24.228], [1.953, 3.151, 19.23], [3.868, 3.144, 22.834], [7.474, 9.632, 19.083], [7.37, 6.93, 24.236], [0.374, 8.401, 22.839], [0.375, 5.678, 22.647], [7.363, 3.15, 22.84], [0.458, 0.589, 20.634], [0.373, 6.934, 24.23], [2.122, 9.518, 23.133], [3.875, 5.674, 22.65], [7.459, 5.705, 20.477], [4.03, 0.05, 15.899], [9.424, 4.968, 16.737], [7.366, 1.684, 24.23], [9.126, 8.08, 24.662], [10.37, 2.186, 19.498], [4.014, 5.494, 15.285], [3.388, 6.739, 18.65], [2.068, 7.031, 20.765], [0.74, 0.129, 17.365], [8.902, 8.613, 15.614], [1.754, 1.045, 15.217], [3.903, 9.462, 18.939], [6.206, 5.753, 12.832], [2.386, 9.724, 15.081], [5.561, 5.29, 17.536], [3.48, 8.071, 15.288], [3.501, 2.764, 14.712], [1.025, 9.078, 14.104], [6.57, 6.775, 17.136], [0.355, 7.171, 18.734], [3.654, 5.237, 17.431], [7.532, 6.999, 18.752], [3.992, 9.057, 16.954], [2.239, 1.75, 20.671], [0.392, 5.894, 17.351], [8.628, 0.375, 12.963], [1.987, 9.22, 17.01], [6.526, 3.741, 16.755], [8.919, 1.387, 15.58], [7.664, 7.189, 15.747], [5.954, 2.612, 13.597], [2.577, 3.712, 17.264], [8.522, 5.586, 15.096], [5.589, 3.323, 19.388], [4.705, 1.019, 11.793], [9.903, 7.227, 14.798]]}, "structure_after_r2SCAN": {"cell_angstrom": [10.5, 10.5, 30.0], "elements": "Si Si O O O Si O Si Si O O Si O O Si O O O O O O Si O O Si Si Si Si O O O Si O O O O Si O Si O O O O O Si O O O Si O O Si O Si O O Si O O O Si O Si O O O O O Si O Si O O O O Hf O Hf O Hf O O Hf O Hf Hf O O Hf O O O Hf O Hf O Hf O O O Hf O Hf O Hf Hf O Hf O O O O O O O O O O O O Hf O O O O Hf Hf O O Hf O O O Hf Hf Hf O Hf O O Hf O O O O O Ga Ga O O O Ga O O O O Ga O Ga O Ga O Ga Ga O Ga Ga O O O Ga Ga O O", "tags": "011011000100011110110110101111011001110111111100100100111010000011000100212111112222122221121212211111221112212111212121221212121222212221112211111111111111111111111111111111", "positions_angstrom": [[5.265, 9.789, 6.394], [7.675, 5.7, 9.474], [1.776, 6.453, 13.932], [4.364, 3.748, 6.799], [8.886, 5.366, 10.571], [0.56, 7.516, 13.719], [2.082, 4.79, 7.45], [4.171, 7.804, 8.407], [0.012, 1.104, 7.121], [3.146, 9.349, 12.089], [4.382, 6.175, 8.127], [0.307, 8.926, 6.129], [2.952, 1.602, 7.604], [9.263, 1.939, 13.814], [9.362, 8.311, 11.556], [0.984, 3.223, 13.887], [7.936, 2.448, 16.668], [5.263, 8.869, 7.772], [10.073, 3.344, 11.614], [7.215, 0.846, 12.038], [6.665, 4.502, 8.92], [3.953, 8.078, 11.46], [1.772, 2.916, 9.338], [0.81, 10.486, 6.233], [2.117, 2.091, 14.024], [8.231, 9.89, 6.366], [2.772, 6.506, 15.188], [6.601, 7.023, 11.937], [10.138, 1.486, 16.965], [2.249, 1.27, 12.645], [0.596, 0.721, 8.619], [6.006, 1.869, 12.162], [8.462, 10.188, 14.798], [3.448, 6.298, 5.758], [4.139, 8.991, 5.468], [7.991, 7.787, 12.298], [3.213, 0.426, 11.657], [6.13, 3.121, 11.118], [2.056, 1.378, 8.937], [3.284, 6.631, 11.575], [9.339, 8.193, 9.956], [9.081, 6.918, 20.678], [6.662, 6.631, 10.359], [1.41, 5.029, 10.94], [10.352, 4.582, 10.559], [3.564, 4.3, 12.577], [1.498, 8.148, 5.338], [10.365, 4.466, 8.926], [9.996, 3.341, 13.241], [6.758, 9.815, 5.708], [2.825, 8.132, 7.549], [5.502, 3.66, 9.734], [8.307, 6.558, 8.219], [2.994, 7.885, 5.941], [4.049, 8.323, 9.887], [2.742, 0.565, 10.126], [3.039, 5.051, 11.251], [8.932, 0.849, 6.758], [9.662, 9.82, 11.995], [9.318, 9.075, 5.44], [3.603, 5.219, 7.019], [0.397, 2.699, 7.01], [4.455, 2.186, 7.406], [5.073, 0.924, 6.568], [4.079, 4.444, 10.082], [0.053, 7.388, 12.194], [5.297, 2.321, 8.804], [10.45, 8.149, 7.548], [1.056, 3.74, 8.119], [5.412, 8.109, 12.139], [9.045, 8.014, 8.377], [8.076, 9.159, 7.799], [2.104, 5.464, 24.638], [2.197, 1.231, 18.035], [9.1, 5.464, 24.635], [5.832, 8.435, 19.461], [1.925, 6.13, 16.544], [3.797, 5.655, 20.578], [5.349, 9.468, 21.084], [3.476, 1.871, 16.563], [9.093, 2.655, 24.694], [2.099, 0.214, 24.644], [0.351, 1.506, 24.272], [0.355, 0.252, 22.688], [9.096, 8.529, 19.276], [9.107, 9.343, 23.175], [9.105, 0.216, 24.646], [0.35, 2.979, 22.886], [3.852, 6.754, 24.27], [3.838, 4.038, 19.337], [5.75, 4.281, 20.974], [5.602, 7.904, 24.697], [9.248, 3.099, 18.153], [5.598, 0.214, 24.631], [2.058, 8.207, 19.293], [7.36, 0.247, 22.688], [2.103, 4.092, 23.167], [9.115, 4.407, 20.98], [1.934, 4.325, 20.962], [6.785, 4.641, 15.289], [5.129, 4.405, 13.813], [7.398, 3.754, 18.873], [9.098, 4.09, 23.168], [7.338, 5.5, 22.688], [0.243, 5.696, 20.613], [3.864, 0.271, 20.594], [5.562, 6.74, 20.552], [5.595, 4.094, 23.171], [2.104, 2.656, 24.695], [9.401, 9.623, 20.985], [2.102, 7.906, 24.696], [0.491, 9.691, 19.089], [2.08, 9.519, 20.978], [9.552, 9.138, 17.2], [7.357, 8.225, 22.885], [9.258, 4.642, 13.758], [5.597, 5.462, 24.649], [5.108, 1.534, 19.937], [3.84, 0.245, 22.683], [5.182, 2.537, 17.371], [5.603, 9.336, 23.167], [5.595, 2.654, 24.695], [0.388, 4.432, 18.78], [3.853, 8.221, 22.878], [5.499, 8.15, 17.409], [3.847, 1.505, 24.264], [1.93, 3.015, 19.253], [3.849, 2.968, 22.87], [7.419, 9.477, 19.142], [7.351, 6.754, 24.272], [0.355, 8.225, 22.875], [0.357, 5.502, 22.683], [7.345, 2.974, 22.876], [0.437, 0.45, 20.676], [0.355, 6.758, 24.266], [2.104, 9.342, 23.169], [3.856, 5.498, 22.686], [7.432, 5.538, 20.504], [3.992, -0.029, 15.934], [9.392, 4.862, 16.765], [7.348, 1.508, 24.266], [9.107, 7.904, 24.698], [10.346, 2.05, 19.533], [3.98, 5.429, 15.306], [3.376, 6.603, 18.696], [2.044, 6.876, 20.805], [0.716, 0.023, 17.419], [8.875, 8.538, 15.639], [1.728, 0.976, 15.196], [3.859, 9.317, 18.968], [6.222, 5.751, 12.857], [2.35, 9.653, 15.106], [5.534, 5.182, 17.56], [3.441, 7.993, 15.308], [3.463, 2.706, 14.714], [0.989, 9.01, 14.132], [6.535, 6.667, 17.148], [0.34, 7.036, 18.769], [3.644, 5.141, 17.452], [7.484, 6.862, 18.783], [3.956, 8.97, 16.97], [2.222, 1.586, 20.67], [0.366, 5.77, 17.383], [8.603, 0.328, 12.978], [1.95, 9.128, 17.023], [6.507, 3.642, 16.782], [8.916, 1.32, 15.59], [7.642, 7.111, 15.785], [5.926, 2.604, 13.6], [2.564, 3.627, 17.299], [8.498, 5.514, 15.128], [5.565, 3.159, 19.418], [4.684, 1.009, 11.81], [9.87, 7.158, 14.81]]}, "run_times": ["melt and quench of 2 cells with the learned potential PET-MAD, 64 runs (174 atoms): 2,351 to 6,699 s each on 4 vCPUs (AMD EPYC, Intel Xeon).", "r²SCAN relaxation, 128 runs (174 atoms): 99 to 1,350 s each on 16 vCPUs (AMD EPYC, Intel Xeon).", "HSE06 single point, 4 runs (174 atoms): 418 to 975 s each on 16 vCPUs (AMD EPYC, Intel Xeon)."]}